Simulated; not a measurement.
{"formula": "TaMoSe4", "space_group": "P-6m2", "property": "relaxed structure and formation energy", "method": {"name": "r²SCAN+rVV10", "program": "dft", "known_error": "On layered crystals in our tests, it missed measured formation enthalpies by 0.08 eV per atom and volumes by 1.9% on average. Its competing phases and elements may have used any of our builds. Put on one zero, their energies agreed within 0.13 meV per atom in nine of ten, but about one magnetic run in fifty ended in another state."}, "notes": ["A learned potential took the relaxation's first steps, and DFT finished it. No distortion of lower symmetry was looked for, except any that an order of spins or orbitals brings, so the crystal may be unstable against one.", "The values with spin–orbit coupling rest on a further run, with no atom moved and the spins started along c. All the others leave it out.", "The hull is built from a list of measured and predicted phases of these elements, in the same method. Most of those were relaxed by a learned potential and then loosely by DFT, which in a few left the potential's cell as it was.", "In our tests the cohesive energies of 22 transition metals missed by 0.4 eV per atom on average, and a compound carries its elements' errors in proportion.", "The states at the Fermi level are averaged over about 0.1 eV.", "A label such as Se1 counts that element's sites, in the structure's order.", "Through its 6 Se, Ta shares edges with 6 Ta. Through its 6 Se, Mo shares edges with 6 Mo.", "The formation energy is relative to bcc Ta, bcc Mo and trigonal Se.", "The magnetic orders were compared without spin–orbit coupling, which is strong on Ta, and can change which is lowest."], "caution": "Some of these results are doubtful; see the notes after them.", "structure": {"cell": {"a": 3.382, "c": 13.03}, "sites": [["Ta", "1a", 0, 0, 0], ["Mo", "1d", "1/3", "2/3", 0.5], ["Se", "2g", 0, 0, 0.3748], ["Se", "2h", "1/3", "2/3", 0.1296]], "relaxed_in": "r²SCAN+rVV10", "before_relaxation": {"source": "a calculated one from the Open Quantum Materials Database", "space_group": "P-6m2", "cell": {"a": 3.387, "c": 13.275}, "sites": [["Ta", "1a", 0, 0, 0], ["Mo", "1d", "1/3", "2/3", 0.5], ["Se", "2g", 0, 0, 0.3758], ["Se", "2h", "1/3", "2/3", 0.1284]]}}, "values": {"formation_energy_eV_per_atom": -0.833, "energy_above_hull_meV_per_atom": 18, "cohesive_energy_eV_per_atom": 5.02, "band_gap_eV": 0.0, "states_at_fermi_level_per_eV_per_atom": 0.25, "unenhanced_sommerfeld_coefficient_mJ_per_K2_per_mol_of_atoms": 0.58, "density_g_per_cm3": 7.63, "volume_Å3_per_atom": 21.51, "magnetic_order": "ferromagnetic", "kind_of_order_is_decided_in_this_method": false, "net_moment_μB_per_formula_unit": 0.73, "formation_energy_with_spin_orbit_eV_per_atom": -0.831, "band_gap_with_spin_orbit_eV": 0.0, "states_at_fermi_level_with_spin_orbit_per_eV_per_atom": 0.29, "dimensions_of_bonding": 2, "is_polar": false, "nearest_neighbours_Å": {"Mo–Se": 2.54, "Ta–Se": 2.58}, "neighbours": {"Ta": "6 Se at 2.58 Å and 6 Ta at 3.38 Å [TaSe₆ trigonal prism]", "Mo": "6 Se at 2.54 Å [MoSe₆ trigonal prism]", "Se1": "3 Mo at 2.54 Å", "Se2": "3 Ta at 2.58 Å"}, "shortest_distances_of_other_pairs_Å": {"Mo–Mo": 3.38}, "lowest_mixture_of_other_formulas": [{"formula": "Ta4MoSe10", "space_group": "Cm", "share_of_atoms": 0.625, "formation_energy_eV_per_atom": -0.904, "structure_is_from": "the Materials Project"}, {"formula": "MoSe2", "space_group": "R3m", "share_of_atoms": 0.375, "formation_energy_eV_per_atom": -0.754, "structure_is_from": "the Materials Project"}], "energy_above_that_mixture_meV_per_atom": 14}, "notes_on_the_results": {"notes": ["The strongest bonds, judged by their lengths, form layers, and the shortest contact between those is Se–Se at 3.74 Å.", "The crystal lies 18 meV per atom above another structure of this formula, one from our own calculations in space group Pm. That structure has a formation energy of −0.851 eV per atom and 21.3 Å³ per atom, and is listed with 12 atoms in its primitive cell. On its own mesh of k-points, that structure's gap is zero in r²SCAN+rVV10.", "The relaxed crystal is itself among the listed phases, one from OQMD.", "The magnetic order is undecided, since the lowest states are too close to rank with confidence. DFT often gives a metal weak moments that the real one lacks, so this one's may not be real.", "Its electrons could fill whole bands, but these overlap the next by at least 0.79 eV."]}, "run_times": {"relaxation_and_ground_state": ["The learned potential PET-MAD, first guess at the structure, which DFT may not use (6 atoms): 16 s on 4 vCPUs (AMD EPYC).", "r²SCAN+rVV10 single point, 4 runs (6 atoms): from 10 s (432 k-points, light settings) to 24 s (576 k-points, spin-polarised, light settings) on 4 vCPUs (AMD EPYC), summing to 69 s.", "r²SCAN+rVV10 single point, 5 runs (spin-polarised, light settings): from 16 s (12 atoms, 288 k-points) to 86 s (24 atoms, 108 k-points) on 16 vCPUs (AMD EPYC), summing to 3.1 min.", "r²SCAN+rVV10 relaxation, 3 runs (spin-polarised): from 19 s (6 atoms, 363 k-points, 8 steps) to 41 s (12 atoms, 450 k-points, 4 steps) on 16 vCPUs (AMD EPYC), summing to 83 s.", "r²SCAN+rVV10 single point with band energies (6 atoms, 900 k-points, bands at 144 k-points, spin-polarised): 23 s on 16 vCPUs (AMD EPYC).", "r²SCAN+rVV10 single point with density of states (6 atoms, 243 k-points, 1,944-point k-mesh for the density of states, spin-polarised): 12 s on 16 vCPUs (AMD EPYC).", "r²SCAN+rVV10+SOC single point with density of states (6 atoms, 243 k-points, 1,944-point k-mesh for the density of states): 33 s on 16 vCPUs (AMD EPYC).", "Together these used 96 vCPU-minutes."]}}